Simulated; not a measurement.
{"title": "On fluorinated anatase TiO₂(101), with 10.3 F per nm², SiCl₄ hands one Cl to one Ti atom, and leaves with one of the surface's halogen atoms", "sort": "barrier of a ligand exchange", "process": "A model of a step in thermal atomic layer etching. Materials and reagents are varied systematically, so this pair needn't be a known or workable etch.", "equation": "F* + SiCl₄ → Cl* + SiFCl₃", "notation": "A star marks what is bound to the surface. Each gas is the one written molecule, though some would condense or form dimers, as those of Al and Ga do strongly.", "surface": "fluorinated anatase TiO₂(101), with 10.3 F per nm². The reacting atom is one of the top Ti atoms, chosen for its bonds to F. It starts with 4 O and 2 F as neighbours, of which 1 F is terminal. Only paths that hand the ligand to that atom were searched.", "series": [{"series": "On fluorides and fluorinated surfaces, SiCl₄ hands one Cl to a metal atom, and leaves with one of the surface's halogen atoms", "what_changes": "the surface", "here": "fluorinated anatase TiO₂(101), with 10.3 F per nm²"}, {"series": "On fluorinated anatase TiO₂(101), with 10.3 F per nm², a reagent hands one Cl to one Ti atom, and leaves with one of the surface's halogen atoms", "what_changes": "the reagent", "here": "SiCl₄"}, {"series": "On fluorinated anatase TiO₂(101), with 10.3 F per nm², MCl₄ hands one Cl to one Ti atom, and leaves with one of the surface's halogen atoms", "what_changes": "the central atom M", "here": "Si"}, {"series": "On fluorinated anatase TiO₂(101), with 10.3 F per nm², a compound of Si hands one Cl to one Ti atom, and leaves with one of the surface's halogen atoms", "what_changes": "the ligands that stay", "here": "SiCl₄"}, {"series": "On fluorinated anatase TiO₂(101), with 10.3 F per nm², SiCl₄ hands one Cl after another to one Ti atom", "what_changes": "the number that the atom has already", "here": 0}, {"series": "On fluorinated anatase TiO₂(101), with 10.3 F per nm², SiL₄ hands one L to one Ti atom, and leaves with one of the surface's halogen atoms", "what_changes": "the ligand L", "here": "Cl"}], "method": {"slab": "The slab was cut from the bulk crystal, with 4 corrugated layers, of which the lowest is held. Some of the top layer's O were each exchanged for two F, at places that were sought with the learned potential PET-MAD and ranked in r²SCAN+rVV10. Its back has the same ending, which is held too. For this record DFT relaxed all but the 42 held atoms of the slab's 156 (Ti₄₈O₈₄F₂₄), in a periodic cell of 11.33 by 10.25 Å at 90° (1.16 nm²) that is 32.5 Å high.", "dft": "Plane-wave PAW DFT, with a cutoff of 570 eV (around which the plane waves fade out), a 2×2 mesh of k-points shifted from Γ by 0.5 and 0.5 of a step, Gaussian smearing of 0.02 eV and a dipole correction. Each gas is one molecule in a box, at the same cutoff. Structures were converged on r²SCAN+rVV10's own forces, to 0.03 eV/Å unless a doubt says otherwise, by our optimiser, in which a learned potential only chooses the next point. Each energy is then a single point with a search for lower electronic states, magnetic ones included. The values in HSE06-D3(BJ), rev-vdW-DF2, RPBE and ωB97M-V are such single points on r²SCAN+rVV10's structures, and not those methods' own minima or saddles. RPBE has no dispersion term, so can put a state that dispersion binds, as it does a large adsorbed molecule, far too high.", "search": "Paths were searched with the potential PET-MAD (PET-MAD-S 1.6, learned from r²SCAN without spin), with D3(BJ) added. From 60 choices of reacting atoms it relaxed 217 poses with the bonds half made, tried to climb from 32 of them to saddles, and drove the bonds from 20 other starts, and found 44 paths, repeats included. The choices were of these sorts: Si goes to a terminal F of the same Ti atom; Si goes to a bridging F of the same Ti atom; Si goes to a terminal F that isn't bonded to that Ti atom; Si goes to a bridging F that isn't bonded to that Ti atom. 3 of the lowest paths were then tried in DFT. The record gives one that runs downhill from the gas if there is one, and otherwise the lowest, preferring those without side reactions. Each saddle has a negative curvature in DFT, and was followed down on both sides. A lower path, or another reaction altogether, may exist. Any barrier between the gas and the path's start wasn't searched for in DFT. Where a path's products lie above its saddle, it was ranked mostly by their energy in the potential. The potential also searched for deeper bound states, from about 30 starts in which the ligand had already passed. By the potential, none was deep enough for its rise to the products to exceed the path's largest.", "zero_point_terms": "They are harmonic, from the vibrations of 12 atoms at and around the reacting bonds, with all the others held.", "warnings": "The optimiser's points go through the program's interface for dynamics, which can warn of a trajectory's energy whenever the search jumps to an unrelated structure. A real change of electronic state at a given structure shows against its single point, and is then listed as a doubt."}, "known_errors": ["This sort missed our check against the temperatures at which chlorosilanes begin to exchange Cl for F on fluoride powders, which tests only an order. Over 14 cases, the path's highest point over the free reagent in r²SCAN+rVV10 put 16 of 22 like pairs (73%) in the measured order, where the mark was 75% and chance gives 50%. No other reagent or sort of surface was tested. Si(CH₃)₄, which doesn't react, lay above SiCl₄ on 5 of the 5 fluorides that have both values, where the mark was 5 of 6. No single step's measured barrier was found.", "A search with twice the effort and another seed led DFT to a highest saddle or a product over 0.1 eV lower in 8 of 28 repeated cases (by up to 1.19 eV), and to another sort of outcome in 3. On bare oxides alone, it found a lower one in 4 of 7. A finer k-mesh changed 14 cases' energies by 0.003 eV on average (0.4% of their mean size), and by at most 0.01.", "Molecules and crystals passed our check of the changes between like cases, against measured or tabulated enthalpies, which include the vibrations that these energies lack. r²SCAN+rVV10's mean errors, with their shares of the enthalpies' mean size, were 0.17 eV (5%) for 19 sublimations of halides, 0.10 eV (9%) for 13 gaseous dimers and adducts, 0.31 eV (33%) for 9 gas reactions that each exchange two to four F for Cl (half of it from InF₃ alone) and 0.33 eV (35%) for 4 reactions that form gaseous acetylacetonates. In the first two groups its values mostly lie above the enthalpies. On r²SCAN+rVV10's structures the four shares were 4, 8, 50 and 52% in HSE06-D3(BJ); 11, 10, 39 and 46% in rev-vdW-DF2; 43, 42, 41 and 53% in RPBE; 4, 5, 35 and 24% in ωB97M-V.", "Energies are electronic ones, extrapolated to no smearing, with no zero-point, thermal or entropy terms and no spin–orbit coupling. They hold for this slab and coverage, and the slab's size wasn't varied for this case."], "reacting_bonds": {"site_and_mechanism": "Si goes to a terminal F of the same Ti atom", "bonds_to_form": ["Cl159–Ti144", "Si157–F156"], "bonds_to_break": ["Si157–Cl159"], "bonds_free_to_break_or_stay": ["F156–Ti144"]}, "outcome": "One saddle was found on the path.", "values": [{"quantity": "barrier", "definition": "The energy of the saddle less that of the adsorbed complex. The path itself starts 0.05 eV above the latter, and no barrier between those two was calculated.", "eV": {"r²SCAN+rVV10": 1.36, "HSE06-D3(BJ)": 1.48, "rev-vdW-DF2": 1.36, "RPBE": 1.88, "ωB97M-V": 1.48}, "agreement": "The slab's 4 methods with dispersion span 0.12 eV, or 9% of r²SCAN+rVV10's value.", "zero_point_term_to_add_eV": {"r²SCAN+rVV10": 0.0}}, {"quantity": "saddle's energy from the gas", "definition": "The energy of the saddle less that of the reactants apart. It's negative where the saddle lies below the gas's level.", "eV": {"r²SCAN+rVV10": 1.0, "HSE06-D3(BJ)": 1.0, "rev-vdW-DF2": 1.08, "RPBE": 2.13, "ωB97M-V": 1.11}, "agreement": "The slab's 4 methods with dispersion agree on the sign, and span 0.11 eV, or 11% of r²SCAN+rVV10's value. RPBE, without dispersion, has the same sign as r²SCAN+rVV10.", "zero_point_term_to_add_eV": {"r²SCAN+rVV10": 0.01}}, {"quantity": "reverse barrier", "definition": "The energy of the saddle less that of the path's end.", "eV": {"r²SCAN+rVV10": 1.71, "HSE06-D3(BJ)": 1.77, "rev-vdW-DF2": 1.63, "RPBE": 1.98, "ωB97M-V": 1.76}, "agreement": "The slab's 4 methods with dispersion span 0.14 eV, or 8% of r²SCAN+rVV10's value.", "zero_point_term_to_add_eV": {"r²SCAN+rVV10": -0.01}}, {"quantity": "largest rise", "definition": "Each method's own largest rise from one state to a later one, between the reactants and the products, among the states that it calculated. In r²SCAN+rVV10 it's from the adsorbed complex to the saddle.", "eV": {"r²SCAN+rVV10": 1.36, "HSE06-D3(BJ)": 1.48, "rev-vdW-DF2": 1.36, "RPBE": 2.13, "ωB97M-V": 1.48}, "agreement": "The slab's 4 methods with dispersion span 0.12 eV, or 9% of r²SCAN+rVV10's value.", "zero_point_term_to_add_eV": {"r²SCAN+rVV10": 0.0}}, {"quantity": "adsorption energy", "definition": "The energy of the adsorbed complex less that of the reactants apart. It's negative where the gas binds, before it reacts. Only places near the reacting sites were searched.", "eV": {"r²SCAN+rVV10": -0.36, "HSE06-D3(BJ)": -0.48, "rev-vdW-DF2": -0.28, "RPBE": 0.25, "ωB97M-V": -0.37}, "agreement": "The slab's 4 methods with dispersion agree on the sign, and span 0.20 eV, or 56% of r²SCAN+rVV10's value. RPBE, without dispersion, has the opposite sign to r²SCAN+rVV10.", "zero_point_term_to_add_eV": {"r²SCAN+rVV10": 0.01}}, {"quantity": "reaction energy", "definition": "The energy of the products apart less that of the reactants apart. It's negative where the step releases energy. The surface after was relaxed from this path's end, and may not be in its lowest form.", "eV": {"r²SCAN+rVV10": -0.33, "HSE06-D3(BJ)": -0.34, "rev-vdW-DF2": -0.3, "RPBE": -0.15, "ωB97M-V": -0.28}, "agreement": "The slab's 4 methods with dispersion agree on the sign, and span 0.06 eV, or 18% of r²SCAN+rVV10's value. RPBE, without dispersion, has the same sign as r²SCAN+rVV10.", "zero_point_term_to_add_eV": {"r²SCAN+rVV10": 0.01}}, {"quantity": "reaction energy before anything leaves", "definition": "The energy of the path's end less that of the reactants apart.", "eV": {"r²SCAN+rVV10": -0.7, "HSE06-D3(BJ)": -0.77, "rev-vdW-DF2": -0.55, "RPBE": 0.15, "ωB97M-V": -0.65}, "agreement": "The slab's 4 methods with dispersion agree on the sign, and span 0.22 eV, or 31% of r²SCAN+rVV10's value. RPBE, without dispersion, has the opposite sign to r²SCAN+rVV10.", "zero_point_term_to_add_eV": {"r²SCAN+rVV10": 0.02}}, {"quantity": "desorption energy of what leaves", "definition": "The energy of the products apart less that of the path's end. It includes the surface's relaxation afterwards, and no barrier to it was searched for.", "eV": {"r²SCAN+rVV10": 0.37, "HSE06-D3(BJ)": 0.43, "rev-vdW-DF2": 0.25, "RPBE": -0.29, "ωB97M-V": 0.37}, "agreement": "The slab's 4 methods with dispersion agree on the sign, and span 0.18 eV, or 49% of r²SCAN+rVV10's value. RPBE, without dispersion, has the opposite sign to r²SCAN+rVV10.", "zero_point_term_to_add_eV": {"r²SCAN+rVV10": -0.01}}], "rate_constants": {"about": "log₁₀ of rates in s⁻¹ over one saddle at one site, by harmonic transition-state theory. Each takes its method's energies, and r²SCAN+rVV10's quantum vibrations of the atoms that the zero-point terms cover, with those under 50 cm⁻¹ raised to that. The spread is that of the methods with dispersion. It isn't the whole error, since tunnelling, other paths, anharmonic motion and the other atoms' entropy are left out. None is given where a barrier is too low for the theory, or from a molecule that the method binds by under 3kT. They haven't been checked against measurements, and aren't rates of growth or etching.", "tables": [{"of": "From the gas over the saddle. It's for a free site and an ideal gas at 1 Torr, and holds while adsorbed molecules mostly desorb again. None is given where they would mostly fill the site.", "rates": [{"celsius": 150, "log10_per_second": {"r²SCAN+rVV10": -12.0, "HSE06-D3(BJ)": -12.0, "rev-vdW-DF2": -13.0, "RPBE": -25.4, "ωB97M-V": -13.4}, "spread_in_decades": 1.4}, {"celsius": 250, "log10_per_second": {"r²SCAN+rVV10": -9.6, "HSE06-D3(BJ)": -9.6, "rev-vdW-DF2": -10.4, "RPBE": -20.4, "ωB97M-V": -10.7}, "spread_in_decades": 1.1}, {"celsius": 350, "log10_per_second": {"r²SCAN+rVV10": -7.9, "HSE06-D3(BJ)": -7.9, "rev-vdW-DF2": -8.6, "RPBE": -17.0, "ωB97M-V": -8.8}, "spread_in_decades": 0.9}]}, {"of": "From the adsorbed complex over the saddle. The molecule can desorb instead, so this doesn't rank gases by how readily they react.", "rates": [{"celsius": 150, "log10_per_second": {"r²SCAN+rVV10": -4.7, "HSE06-D3(BJ)": -6.1, "rev-vdW-DF2": -4.7, "RPBE": null, "ωB97M-V": -6.1}, "spread_in_decades": 1.4}, {"celsius": 250, "log10_per_second": {"r²SCAN+rVV10": -1.6, "HSE06-D3(BJ)": -2.8, "rev-vdW-DF2": -1.6, "RPBE": null, "ωB97M-V": -2.8}, "spread_in_decades": 1.2}, {"celsius": 350, "log10_per_second": {"r²SCAN+rVV10": 0.5, "HSE06-D3(BJ)": -0.5, "rev-vdW-DF2": 0.5, "RPBE": null, "ωB97M-V": -0.5}, "spread_in_decades": 1.0}]}, {"of": "Backwards from the path's end over the saddle. The molecule can desorb instead, so this doesn't rank gases by how readily they react.", "rates": [{"celsius": 150, "log10_per_second": {"r²SCAN+rVV10": -8.7, "HSE06-D3(BJ)": -9.4, "rev-vdW-DF2": -7.8, "RPBE": null, "ωB97M-V": -9.3}, "spread_in_decades": 1.6}, {"celsius": 250, "log10_per_second": {"r²SCAN+rVV10": -4.8, "HSE06-D3(BJ)": -5.4, "rev-vdW-DF2": -4.1, "RPBE": null, "ωB97M-V": -5.4}, "spread_in_decades": 1.3}, {"celsius": 350, "log10_per_second": {"r²SCAN+rVV10": -2.2, "HSE06-D3(BJ)": -2.7, "rev-vdW-DF2": -1.6, "RPBE": null, "ωB97M-V": -2.7}, "spread_in_decades": 1.1}]}]}, "states": {"about": "All of these are r²SCAN+rVV10's, unless a key names another method. An atom's number is its place in the cell, and a bonded neighbour is any atom within about 1.3 times the sum of the covalent radii, which at a saddle can be a mere contact. Energies count from the surface before the step, with any arriving gas far away. An imaginary wavenumber is from DFT's curvature along a direction that the optimiser's model gave, so its size is a lower limit. A slab's gap and edges are those of the whole thin slab at its k-points, surface states and underside included, so they aren't the material's own. Those points omit Γ, so they can overstate even the slab's gap, and serve only to compare states. Where a molecule has no bound empty level, its LUMO is a state of its box. The dipole is the whole cell's, and is positive where its positive end is on top.", "in_order": [{"state": "the surface before the step", "is": "a minimum", "lengths_Å": {"F156–Ti144": 1.75}, "bonded_neighbours_Å": {"Ti144": "F156 1.75, F150 1.99, O138 1.93, O137 1.93, O131 1.97, O118 2.07", "F156": "Ti144 1.75"}, "bader_charges_e": {"Ti144": 2.42, "F156": -0.57}, "gap_eV": {"r²SCAN+rVV10": 2.98, "HSE06-D3(BJ)": 4.13}, "band_edges_from_the_vacuum_eV": {"r²SCAN+rVV10": {"highest_filled": -9.61, "lowest_empty": -6.63}, "HSE06-D3(BJ)": {"highest_filled": -10.48, "lowest_empty": -6.35}}, "dipole_e_Å": -0.02}, {"state": "the arriving gas", "is": "a molecule of SiCl₄", "lengths_Å": {"Si157–Cl159": 2.02}, "bonded_neighbours_Å": {"Si157": "Cl161 2.02, Cl158 2.02, Cl159 2.02, Cl160 2.02", "Cl159": "Si157 2.02"}, "bader_charges_e": {"Si157": 3.03, "Cl159": -0.76}, "homo_lumo_gap_eV": {"r²SCAN+rVV10": 7.08, "HSE06-D3(BJ)": 7.89}}, {"state": "the adsorbed complex", "is": "a minimum off the path, the lowest that was found with the gas whole, which may lie at another site", "energy_eV": -0.36, "lengths_Å": {"Si157–Cl159": 2.02, "Cl161–F149": 3.23, "Cl160–F149": 3.24}, "bonded_neighbours_Å": {"F149": "Ti123 1.98, Ti143 1.98", "Si157": "Cl158 2.02, Cl159 2.02, Cl160 2.03, Cl161 2.03", "Cl159": "Si157 2.02", "Cl160": "Si157 2.03", "Cl161": "Si157 2.03"}, "bader_charges_e": {"F149": -0.71, "Si157": 3.03, "Cl159": -0.76, "Cl160": -0.75, "Cl161": -0.75, "sum over the atoms from the gas": 0.04}, "gap_eV": {"r²SCAN+rVV10": 1.95, "HSE06-D3(BJ)": 2.88}, "dipole_e_Å": 0.02}, {"state": "the path's start", "is": "a minimum", "energy_eV": -0.31, "lengths_Å": {"Cl159–Ti144": 4.16, "Si157–F156": 3.29, "Si157–Cl159": 2.03, "F156–Ti144": 1.75}}, {"state": "the saddle", "is": "a saddle", "energy_eV": 1.0, "lengths_Å": {"Cl159–Ti144": 2.52, "Si157–F156": 1.79, "Si157–Cl159": 2.3, "F156–Ti144": 2.06}, "angles_deg": {"Si157–Cl159–Ti144": 92, "F156–Ti144–Cl159": 66, "Cl159–Si157–F156": 75, "Ti144–F156–Si157": 127}, "imaginary_wavenumber_per_cm": 64, "bonded_neighbours_Å": {"Ti144": "O137 1.86, O138 2.00, O131 2.04, O118 2.08, F150 1.99, F156 2.06, Cl159 2.52", "F156": "Si157 1.79, Ti144 2.06", "Si157": "F156 1.79, Cl160 2.02, Cl158 2.06, Cl161 2.07, Cl159 2.30", "Cl159": "Si157 2.30, Ti144 2.52"}, "bader_charges_e": {"Ti144": 2.37, "F156": -0.83, "Si157": 3.05, "Cl159": -0.6}, "gap_eV": {"r²SCAN+rVV10": 1.43, "HSE06-D3(BJ)": 2.36}, "dipole_e_Å": -0.09}, {"state": "the path's end", "is": "a minimum", "energy_eV": -0.7, "lengths_Å": {"Cl159–Ti144": 2.19, "Si157–F156": 1.58, "Si157–Cl159": 3.83, "F156–Ti144": 4.48}, "bonded_neighbours_Å": {"Ti144": "O138 1.93, O137 1.93, O131 1.97, O118 2.08, F150 2.00, Cl159 2.19", "F156": "Si157 1.58", "Si157": "F156 1.58, Cl158 2.01, Cl161 2.01, Cl160 2.01", "Cl159": "Ti144 2.19"}, "bader_charges_e": {"Ti144": 2.32, "F156": -0.87, "Si157": 3.14, "Cl159": -0.46}, "gap_eV": {"r²SCAN+rVV10": 2.18, "HSE06-D3(BJ)": 3.14}, "dipole_e_Å": 0.15}, {"state": "the surface after the step", "is": "a minimum", "lengths_Å": {"Cl159–Ti144": 2.19}, "bonded_neighbours_Å": {"Ti144": "O138 1.93, O137 1.93, O131 1.96, O118 2.08, F150 1.99, Cl159 2.19", "Cl159": "Ti144 2.19"}, "bader_charges_e": {"Ti144": 2.32, "Cl159": -0.46}, "gap_eV": {"r²SCAN+rVV10": 2.68, "HSE06-D3(BJ)": 3.64}, "band_edges_from_the_vacuum_eV": {"r²SCAN+rVV10": {"highest_filled": -9.23, "lowest_empty": -6.55}, "HSE06-D3(BJ)": {"highest_filled": -9.9, "lowest_empty": -6.26}}, "dipole_e_Å": 0.04}, {"state": "the leaving gas", "is": "a molecule of SiCl₃F", "lengths_Å": {"Si157–F156": 1.57}, "bonded_neighbours_Å": {"F156": "Si157 1.57", "Si157": "F156 1.57, Cl158 2.01, Cl161 2.01, Cl160 2.01"}, "bader_charges_e": {"F156": -0.86, "Si157": 3.14}, "homo_lumo_gap_eV": {"r²SCAN+rVV10": 7.46, "HSE06-D3(BJ)": 8.19}}]}, "structures": {"about": "Positions in Å of the reacting groups and the atoms that hold them, with the vacuum along +z. The minima and saddles are r²SCAN+rVV10's. The slab is periodic in its plane, so two bonded atoms may be printed a cell apart.", "the path's start": "O118 7.55 7.32 17.61; O131 7.54 4.39 18.50; O137 9.43 5.88 19.07; O138 5.65 5.89 19.01; Ti144 7.54 6.17 19.32; F150 7.52 8.07 19.90; F156 7.47 5.74 21.01; Si157 8.81 6.43 23.94; Cl158 9.37 4.59 23.31; Cl159 9.44 7.84 22.63; Cl160 6.80 6.52 24.11; Cl161 9.65 6.79 25.74", "the saddle": "O118 7.61 7.31 17.67; O131 7.56 4.45 18.44; O137 9.43 5.88 19.07; O138 5.70 5.90 19.12; Ti144 7.64 6.23 19.45; F150 7.20 8.12 19.87; F156 7.26 4.83 20.92; Si157 7.67 4.94 22.66; Cl158 7.74 2.88 22.64; Cl159 8.60 6.81 21.70; Cl160 5.86 5.62 23.27; Cl161 8.98 5.23 24.23", "the path's end": "O118 7.54 7.32 17.62; O131 7.54 4.37 18.53; O137 9.42 5.89 19.02; O138 5.66 5.88 19.03; Ti144 7.54 6.16 19.34; F150 7.54 8.09 19.91; F156 7.51 2.40 21.77; Si157 7.98 2.30 23.27; Cl158 7.89 0.38 23.85; Cl159 7.56 5.65 21.47; Cl160 6.72 3.43 24.37; Cl161 9.86 3.02 23.38"}, "run_times": ["search for a molecule's low forms with the learned potential OrbMol-v2, 2 runs (5 atoms): 13 to 18 s each on 8 vCPUs (AMD EPYC).", "search for the step's paths with the learned potential PET-MAD and D3(BJ) (161 atoms): 5,017 s on 16 vCPUs (AMD EPYC).", "r²SCAN+rVV10 relaxation, with the learned potential PET-MAD choosing the steps, 8 runs (156 to 161 atoms): 114 to 377 s each on 16 vCPUs (AMD EPYC).", "r²SCAN+rVV10 single point, with a search for lower electronic states, 11 runs (156 to 161 atoms): 340 to 881 s each on 16 vCPUs (AMD EPYC, Intel Xeon).", "r²SCAN+rVV10 relaxation of a molecule in the DFT code, with the learned potential PET-MAD choosing the steps, 3 runs (5 atoms): 16 to 25 s each on 8 vCPUs (AMD EPYC).", "r²SCAN+rVV10 single point of a molecule in the DFT code, with a search for lower electronic states, 5 runs (5 atoms): 22 to 40 s each on 8 vCPUs (AMD EPYC).", "r²SCAN+rVV10 search for saddles and their ends in the DFT code, with the learned potential PET-MAD choosing the steps (161 atoms): 3,082 s on 16 vCPUs (Intel Xeon).", "rev-vdW-DF2 single point of a molecule in the DFT code, with a search for lower electronic states, 4 runs (5 atoms): 15 to 26 s each on 8 vCPUs (AMD EPYC).", "RPBE single point of a molecule in the DFT code, with a search for lower electronic states, 4 runs (5 atoms): 8 to 12 s each on 8 vCPUs (AMD EPYC).", "HSE06-D3(BJ) single point of a molecule in the DFT code, with a search for lower electronic states, 4 runs (5 atoms): 16 to 29 s each on 8 vCPUs (AMD EPYC).", "ωB97M-V single point of a molecule in the DFT code, with a search for lower electronic states, 4 runs (5 atoms): 55 to 99 s each on 8 vCPUs (AMD EPYC).", "rev-vdW-DF2 single point, with a search for lower electronic states, 3 runs (156 atoms): 165 to 301 s each on 16 vCPUs (AMD EPYC, Intel Xeon).", "RPBE single point, with a search for lower electronic states, 3 runs (156 atoms): 154 to 280 s each on 16 vCPUs (AMD EPYC, Intel Xeon).", "HSE06-D3(BJ) single point, with a search for lower electronic states, 3 runs (156 atoms): 40 to 48 s each on one H200.", "ωB97M-V single point, with a search for lower electronic states, 3 runs (156 atoms): 124 to 149 s each on one H200.", "rev-vdW-DF2 single points on 4 structures in the DFT code, with a search for lower electronic states (161 atoms): 1,358 s on 16 vCPUs (Intel Xeon).", "RPBE single points on 4 structures in the DFT code, with a search for lower electronic states (161 atoms): 899 s on 16 vCPUs (Intel Xeon).", "HSE06-D3(BJ) single points on 4 structures in the DFT code, with a search for lower electronic states (161 atoms): 163 s on one H200.", "ωB97M-V single points on 4 structures in the DFT code, with a search for lower electronic states (161 atoms): 542 s on one H200.", "r²SCAN+rVV10 force constants by finite differences in the DFT code, 5 runs (156 to 161 atoms): 1,574 to 3,380 s each on 16 vCPUs (AMD EPYC, Intel Xeon).", "r²SCAN+rVV10 force constants by finite differences in the DFT code, 2 runs (5 atoms): 74 to 100 s each on 8 vCPUs (AMD EPYC).", "search for bound states with the learned potential PET-MAD and D3(BJ) (161 atoms): 496 s on 16 vCPUs (AMD EPYC).", "search for low forms with the learned potential PET-MAD and D3(BJ) (156 atoms): 1,284 s on 16 vCPUs (AMD EPYC).", "r²SCAN+rVV10 relaxation of a molecule in the DFT code, with the learned potential OrbMol-v2 choosing the steps, 2 runs (5 atoms): 16 to 17 s each on 16 vCPUs (AMD EPYC)."]}